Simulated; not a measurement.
{"formula": "YTaRh2Sb2", "space_group": "Pmn2_1", "property": "electric field gradients and quadrupole couplings", "method": {"name": "r²SCAN", "program": "dft", "known_error": "In our tests on 74 crystals, 83 quadrupole couplings of various elements lay typically 10% from the measured ones, and within 25% four times in five, though small ones can be far off."}, "notes": ["The gradients are for atoms at rest. Vzz is the tensor's principal value of largest size. A coupling is the size of eQVzz/h, for the isotope's tabulated quadrupole moment Q (Stone, IAEA, INDC(NDS)-0833, 2021). A site's number counts its element's sites in the structure's order.", "Spin–orbit coupling is left out, which can move the gradients at and beside Ta and Sb. In our tests it moved some heavy elements' by next to nothing, and Bi's in Bi₂Se₃ by over half.", "The remaining notes are on the crystal's structure and ground state.", "With spin–orbit coupling a gap in r²SCAN is usually too narrow, so it needn't be nearer the real one than the gap without."], "caution": "Some of these results are doubtful; see the notes after them.", "values": {"sites": {"Y": {"Vzz_1e21_V_per_m2": -2.23, "asymmetry": 0.47}, "Ta": {"Vzz_1e21_V_per_m2": 2.85, "asymmetry": 0.65, "isotope": "181Ta", "quadrupole_coupling_size_MHz": 218, "highest_NQR_line_MHz": 44.7}, "Rh1": {"Vzz_1e21_V_per_m2": -3.55, "asymmetry": 0.35}, "Rh2": {"Vzz_1e21_V_per_m2": 11.8, "asymmetry": 0.27}, "Sb1": {"Vzz_1e21_V_per_m2": 6.31, "asymmetry": 1.0, "isotope": "121Sb", "quadrupole_coupling_size_MHz": 82.8, "highest_NQR_line_MHz": 21.9}, "Sb2": {"Vzz_1e21_V_per_m2": -4.96, "asymmetry": 0.84, "Vzz_axis": "at 43° to its shortest bond (to Rh)", "isotope": "121Sb", "quadrupole_coupling_size_MHz": 65.1, "highest_NQR_line_MHz": 17.7}}}, "structure": {"cell": {"a": 4.467, "b": 8.98, "c": 6.334}, "sites": [["Y", "2a", 0, 0.123, 0], ["Ta", "2a", 0, 0.6198, 0.0126], ["Rh", "2a", 0, 0.3917, 0.2735], ["Rh", "2a", 0, 0.8479, 0.2332], ["Sb", "2a", 0, 0.1309, 0.4958], ["Sb", "2a", 0, 0.6245, 0.5222]], "relaxed_in": "r²SCAN", "starting_structure": "a calculated one from the Open Quantum Materials Database"}, "ground_state": {"method": "r²SCAN", "program": "dft", "energy_above_hull_meV_per_atom": 0, "magnetic_order": "none"}, "notes_on_the_results": {"notes": ["By Löwdin's projections, Sb1's p orbital along the axis of Vzz holds 1.22 electrons, and the two across it 1.24 each on average; Sb2's p orbital along the axis of Vzz holds 1.22 electrons, and the two across it 1.20 each on average. These counts move charge from anions to cations, so they compare only between sites with like neighbours, and to about 0.03 electron. In our tests an imbalance of under 0.2 electron followed the gradient poorly.", "Where the asymmetry is near 1, Vzz's sign and axis say little.", "The remaining notes are on the crystal's structure and ground state.", "Without spin–orbit coupling, a narrow gap in r²SCAN of a compound of Sb, Te, Hg or Tl can be too wide as well as too narrow."]}, "run_times": {"this_property": ["r²SCAN single point with electric field gradients (12 atoms, 144 k-points): 29 s on 4 vCPUs (AMD EPYC).", "r²SCAN single point (12 atoms, 144 k-points): 57 s on 4 vCPUs (AMD EPYC).", "Together these used 5.7 vCPU-minutes."]}}